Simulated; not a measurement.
{"formula": "NiRuRh6", "space_group": "P4/mmm", "property": "electric field gradients and quadrupole couplings", "method": {"name": "r²SCAN", "program": "our DFT code", "known_error": "In our tests on 74 crystals, none a known magnet or with a U, 83 quadrupole couplings lay typically 10% from the measured ones, but small ones can be far off, and in four salts with nearly degenerate d orbitals Fe's Mössbauer splittings were mostly 1.6 to 3 times too large."}, "notes": ["The gradients are for atoms at rest. Vzz is the tensor's principal value of largest size. A coupling is the size of eQVzz/h, for the isotope's tabulated quadrupole moment Q (Stone, IAEA, INDC(NDS)-0833, 2021). A site's number counts its element's sites in the structure's order.", "The gradient at Ni is less sure than the known error says. In our repeats of gradients over 0.3 × 10²¹ V/m² that passed our other checks, our DFT code's and VASP's sizes differed by over a quarter at 17 of 48 sites of Ni and 12 of 44 of Ir, against 4% of all others.", "The remaining notes are on the crystal's structure and ground state.", "r²SCAN can give a metal moments that are too large, or that the real one lacks, and can choose the wrong order."], "caution": "Some of these results are doubtful; see the notes after them.", "values": {"sites": {"Ni": {"Vzz_1e21_V_per_m2": -3.25, "asymmetry": 0.01, "Vzz_axis": "along c", "isotope": "61Ni", "quadrupole_coupling_size_MHz": 12.7, "highest_NQR_line_MHz": 6.36}, "Ru": {"Vzz_1e21_V_per_m2": -0.57, "asymmetry": 0.51, "isotope": "101Ru", "quadrupole_coupling_size_MHz": 6.33, "highest_NQR_line_MHz": 1.81}, "Rh1": {"Vzz_1e21_V_per_m2": -0.86, "asymmetry": 0.01}, "Rh2": {"Vzz_1e21_V_per_m2": -1.01, "asymmetry": 0.09}, "Rh3": {"Vzz_1e21_V_per_m2": -1.02, "asymmetry": 0.03}}}, "structure": {"cell": {"a": 3.765, "c": 7.544}, "sites": [["Ni", "1a", 0, 0, 0], ["Ru", "1b", 0, 0, 0.5], ["Rh", "1c", 0.5, 0.5, 0], ["Rh", "1d", 0.5, 0.5, 0.5], ["Rh", "4i", 0, 0.5, 0.25]], "relaxed_in": "r²SCAN", "starting_structure": "a calculated one from the Alexandria database"}, "ground_state": {"method": "r²SCAN", "program": "our DFT code", "energy_above_hull_meV_per_atom": 24, "magnetic_order": "antiferromagnetic"}, "notes_on_the_results": {"notes": ["By Löwdin's projections, Ni's d orbitals hold 8.70 electrons, and dxy + dx²−y² − (dxz + dyz)/2 − dz² is −0.12, with z along the axis of Vzz. These counts move charge from anions to cations, so they compare only between sites with like neighbours, and to about 0.03 electron. A positive imbalance makes Vzz more positive, but uneven p orbitals, which aren't counted, often outweigh it.", "At Ru, Rh1, Rh2 and Rh3, a coarser mesh of k-points may change the gradient by up to a quarter, or by 0.04 × 10²¹ V/m² where it is small.", "The gradients are those of the magnetic state, whose order, uneven filling of the orbitals or slight distortion can give a site a gradient or an asymmetry that the structure's symmetry forbids. Where it makes a site's atoms differ, the largest is given. Vzz runs from −1.02 to −0.95 at Rh3. An NQR line leaves out the hyperfine field of that order, which would split it."]}, "run_times": {"this_property": ["Our DFT code, r²SCAN single point with electric field gradients, 2 runs (16 atoms, spin-polarised): 50 s (400 k-points) and 78 s (882 k-points) on 16 vCPUs (AMD EPYC).", "Our DFT code, r²SCAN single point (16 atoms, 400 k-points, spin-polarised): 70 s on 16 vCPUs (AMD EPYC).", "Together these used 53 vCPU-minutes."]}}